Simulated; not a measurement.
{"formula": "AlTaO4", "space_group": "I4_1/a", "property": "effective masses", "method": {"name": "r²SCAN without spin–orbit coupling or phonons, as the bare bands' conductivity masses, averaged over each edge's carriers at 300 K", "program": "The DFT code and BoltzTraP2 26.3.1", "known_error": "We have no test on bands as narrow as its holes', whose masses depend strongly on the functional, and whose real carriers often hop as small polarons, while in our tests the electrons' masses of 12 semiconductors were 8% off HSE06's."}, "notes": ["A carrier's mass is the harmonic mean over directions.", "The distance to the next band is the least at one k-point, among the states within 0.1 eV of the edge.", "Coordinates of k are in the reciprocal axes of the conventional cell.", "The remaining notes are on the crystal's structure and ground state.", "In a wide-gap oxide of Ti, V, Nb, Ta, Mo or W, the gap in r²SCAN is typically 0 to 15% below the measured edge of absorption, by our tests."], "values": {"electron_mass_mₑ": 2.5, "electron_masses_by_direction_mₑ": {"in the ab plane": 4.8, "along c": 1.3}, "electron_density_of_states_mass_mₑ": 4.6, "effective_density_of_conduction_states_at_300_K_per_cm3": 2.5e+20, "conduction_bottom_at": "near k = (0.01, 0, 0.84)", "distance_to_the_next_conduction_band_eV": 0.0, "hole_mass_mₑ": 3.4, "hole_masses_by_direction_mₑ": {"in the ab plane": 3.5, "along c": 3.2}, "hole_density_of_states_mass_mₑ": 5.5, "effective_density_of_valence_states_at_300_K_per_cm3": 3.2e+20, "valence_top_at": "Γ", "distance_to_the_next_valence_band_eV": 0.0}, "structure": {"origin_choice": 2, "cell": {"a": 4.763, "c": 10.13}, "sites": [["Al", "4a", 0, 0.25, 0.125], ["Ta", "4b", 0, 0.25, 0.625], ["O", "16f", 0.1849, 0.0276, 0.7959]], "relaxed_in": "r²SCAN", "starting_structure": "a calculated one from the Open Quantum Materials Database"}, "ground_state": {"method": "r²SCAN", "program": "dft", "energy_above_hull_meV_per_atom": 58, "magnetic_order": "none"}, "notes_on_the_results": {"notes": ["The remaining notes are on the crystal's structure and ground state.", "The crystal's relaxation began in space group C2/c with 12 atoms in the primitive cell, and ended within 0.03 Å of the higher symmetry of space group I4_1/a.", "The crystal lies 58 meV per atom above another structure of this formula, a measured one (COD 9004254) in space group Pbcn."]}, "run_times": {"this_property": ["r²SCAN single point with band energies, 2 runs (12 atoms, 75 k-points): 4 s (bands at 1 k-point) and 6 s (bands at 130 k-points) on 4 vCPUs (AMD EPYC).", "r²SCAN single point with band energies, 4 runs (12 atoms, 75 k-points): from 7 s (bands at 262 k-points) to 11 s (bands at 320 k-points) on 16 vCPUs (AMD EPYC), summing to 36 s.", "BoltzTraP2, band interpolation and Boltzmann transport (12 atoms, 6 bands, 639 irreducible k-points): 12 s on 4 vCPUs (AMD EPYC).", "Together these used 11 vCPU-minutes."]}}